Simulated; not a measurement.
{"formula": "La4GaSb", "space_group": "C2/c", "property": "Mössbauer parameters", "of": {"nucleus": "121Sb"}, "method": {"name": "r²SCAN", "program": "dft", "known_error": "In our tests its isomer shifts missed 16 measured ones by 0.5 mm/s on average, and its quadrupole couplings missed 83 measured ones of various elements, three of them Sb's, by 10% in the median."}, "notes": ["The parameters are for atoms at rest. Velocities are for the γ ray of 37.13 keV. The coupling is eQVzz, for the ground level's tabulated quadrupole moment Q of −543 mb (Stone, IAEA, INDC(NDS)-0833, 2021).", "The hyperfine field rests on the calculated magnetic order, leaves out its orbital and dipolar parts, and isn't given as a value. At Sb in Pd₂MnSb it was 15% too large (Phys. Rev. C 13, OSTI 7362589).", "The isomer shift is against InSb, from the density at the nucleus by a straight line that is fitted to the measured shifts of 16 sites. In our tests that line put InSb itself at +0.47 mm/s, and not at zero. How well it ranks similar crystals hasn't been tested.", "Spin–orbit coupling is left out, which can move the gradients at and beside Sb. In our tests it moved some heavy elements' by next to nothing, and Bi's in Bi₂Se₃ by over half."], "caution": "Some of these results are doubtful; see the notes after them.", "structure": {"cell": {"a": 9.04, "b": 14.409, "c": 6.309, "beta": 112.92}, "sites": [["La", "8f", 0.1081, 0.1848, 0.0617], ["La", "8f", 0.1907, 0.4166, 0.3418], ["Ga", "4e", 0, 1.0001, 0.25], ["Sb", "4e", 0, 0.6189, 0.25]], "relaxed_in": "r²SCAN", "starting_structure": "a calculated one from the Alexandria database"}, "values": {"sites": {"Sb": {"isomer_shift_mm_per_s": 1.32, "quadrupole_coupling_mm_per_s": -2.9, "Vzz_1e21_V_per_m2": 6.62, "asymmetry": 0.02, "Vzz_axis": "at 84° to its shortest bond (to La)", "contact_hyperfine_field_T": null}}}, "ground_state": {"method": "r²SCAN", "program": "dft", "energy_above_hull_meV_per_atom": 76, "magnetic_order": "ferromagnetic", "kind_of_order_is_decided_in_this_method": false}, "notes_on_the_results": {"notes": ["The run for the nuclei lost most of the crystal's weak moments, so its values aren't those of the magnetic state.", "At Sb the calculation gives a contact hyperfine field of zero.", "By Löwdin's projections, Sb's valence shell holds 1.51 s and 3.71 p electrons, of which the p orbital along the axis of Vzz holds 1.23 electrons, and the two across it 1.24 each on average. These counts move charge from anions to cations, so they compare only between sites with like neighbours, and to about 0.03 electron. In our tests an imbalance of under 0.2 electron followed the gradient poorly. In a few test crystals an s electron was worth about −19 mm/s of shift, and a p electron +1.", "The remaining notes are on the crystal's structure and ground state.", "The magnetic order is undecided, since the lowest states are too close to rank with confidence. DFT often gives a metal weak moments that the real one lacks, so this one's may not be real."]}, "run_times": {"this_property": ["r²SCAN single point with electric field gradients, 2 runs (12 atoms, spin-polarised): 3.1 min (288 k-points) and 4.2 min (528 k-points) on 16 vCPUs (AMD EPYC).", "r²SCAN single point, 2 runs (12 atoms, 288 k-points, spin-polarised): 3.6 to 4.8 min each on 16 vCPUs (AMD EPYC).", "Together these used 4.2 vCPU-hours."]}}